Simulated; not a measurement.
{"compound": "Na(C10H20O5)(hfac)", "formula": "C15H21F6NaO7", "g_per_mol": 450.3, "ligands_with_charges_guessed_from_their_bond_lengths": {"C10H20O5": "C1COCCOCCOCCOCCO1, bound by 5 O", "hfac": "FC(F)(F)C(=O)C=C([O-])C(F)(F)F, bound by 2 O"}, "crystal": "The start is a measured structure (at 291 K, Farrugia and Watson, 1999, doi:10.1107/S0108270198013031; COD 2008256). Some of its sites were disordered, and only one of each was kept. As it's used here, it's in P-1 and is made of molecules, with 2 C15H21F6NaO7 in a primitive cell.", "method": "Plane-wave PAW DFT in VASP 6.6.1, at 520 eV, without spin–orbit coupling. rev-vdW-DF2 relaxed the crystal, with its cell and in its starting symmetry unless a mode at Γ proved clearly unstable, and the free molecule. r²SCAN-D4, r²SCAN+rVV10 and, in all but the dearest crystals, PBE0-D4 are single points on those structures. The compound is taken to stay this crystal and to evaporate whole: melting, other crystal forms, the loss of a ligand and decomposition weren't calculated, so a value doesn't show that it can be sublimed. Each molecule is in a cube that keeps it over 9 Å from its images, with a dipole correction. The crystal's k-mesh is 2×2×2 for its energies, in a primitive cell of 8.3×9.0×13.2 Å. PBE0's exact exchange is cut off at 7 Å in both phases. No larger or smaller molecule was tried in the vapour. Every method shares rev-vdW-DF2's harmonic vibrations. The crystal has no thermal expansion or disorder, which overstates the entropy of sublimation and the pressure. The gas is ideal, with one conformer and any mirror image. Above its melting point the real pressure is the liquid's, which is lower. The vibrations come from finite differences, of 0.007 Å in the gas and 0.015 Å in the crystal, in a cell of 200 atoms at one k-point, with Phonopy and no dipole–dipole correction. Imaginary modes count as real, and none as under 8 cm⁻¹. By our own approximation, each group that can turn has a weak further spring, so that its entropy tends to a free rotor's and doesn't grow without limit.", "known_errors": ["In a check against measurements, rev-vdW-DF2 met our marks for enthalpies and temperatures, but missed our mark for changes between like compounds. They're mostly halides, carbonyls, cyclopentadienyls and β-diketonates, with no amide or alkoxide. Some vibrations, single points and gases' shapes were redone after its first scores.", "On 69 measured crystals the enthalpy's mean error was 13% in rev-vdW-DF2, 13% in r²SCAN-D4, 19% in r²SCAN+rVV10 and 11% in PBE0-D4, with biases of +8%, +3%, +17% and +3%. Part of that is the measurements', as two of one compound differ by 13% on average, in the 39 that have several. In rev-vdW-DF2 the change between 92 like pairs was off by 14 kJ/mol (81% of its mean size), with the right sign in 40 of the 53 changes of 10 kJ/mol or more.", "On 29, the kelvins at which a measured pressure is reached were off by 8%, 12%, 8% and 12%, in that order of methods, and the pressures by a mean 1.0, 1.6, 1.0 and 1.7 powers of ten. For the 16 metal-organics, hypothetical packings included, log10 of the calculated pressure over the measured one averaged +1.2, +1.9, +0.1 and +2.4, and 9 M(acac)3's entropies of sublimation were 12 to 20% too high, which r²SCAN+rVV10's high enthalpies offset.", "Hypothetical packings were off by 24% in 25 enthalpies and 15% in 6 temperatures, in rev-vdW-DF2. The worst temperature, ZrBr4's, was off by -44%.", "A second DFT program, our DFT code, repeated 44 early crystals' static energies on the same structures. It differed by a mean 1.5% in r²SCAN+rVV10, but was always lower in rev-vdW-DF2: by 4 to 7% for compounds with carbon, and by up to 18% for halides.", "In small crystals, 680 eV (six tested) or finer grids (five) moved the static energies by 0.6% at most. Another 3 Å on the least vacuum and the mesh's least repeat (eleven) moved them by up to 0.3%, or 2% in SbI3. A larger cell for the vibrations moved six crystals' entropies by up to 1.6%, and their lowest optical modes by up to 7%, but in 39 whose first cell had forces of over 0.04 eV/Å it moved the entropy by up to 6%, and in 17 of those a low mode by 10 to 58%. ", "For a random 30 early molecules of over 35 atoms, a longer search of the gas's shapes, from another seed, gained at most 0.6 kJ/mol (0.3% of the static energy). "], "spin": {"net_unpaired_electrons": "0", "about": "No other spin of the crystal's own molecule was calculated."}, "sublimation": [{"change": "Na(C10H20O5)(hfac), crystal → Na(C10H20O5)(hfac), gas", "static_energy_kJ_per_mol": {"rev-vdW-DF2": 151.4, "r²SCAN-D4": 140.7, "r²SCAN+rVV10": 168.5, "PBE0-D4": 123.7, "range": "44.8 kJ/mol, 31% of their mean size"}, "enthalpy_at_298_K_kJ_per_mol": {"rev-vdW-DF2": 144.9, "r²SCAN-D4": 134.3, "r²SCAN+rVV10": 162.0, "PBE0-D4": 117.3, "range": "44.7 kJ/mol, 32% of their mean size"}, "entropy_at_298_K_and_1_bar_J_per_mol_K": 269, "zero_point_change_kJ_per_mol": -5.3}], "vapour_pressure_over_the_crystal": {"°C": [25, 125, 175, 225], "log10_Pa": {"rev-vdW-DF2": [0.0], "r²SCAN-D4": [-4.5, 1.4, 3.3, 4.9], "r²SCAN+rVV10": [-9.3, -2.2, 0.1, 1.9], "PBE0-D4": [-1.5, 3.6, 5.3, 6.6]}, "K_at_which_it_is_133_Pa_(1_Torr)": {"rev-vdW-DF2": 449, "r²SCAN-D4": 416, "r²SCAN+rVV10": 503, "PBE0-D4": 362, "range": "141 K, 33% of their mean size"}}, "parts_of_the_first_static_energy_kJ_per_mol": {"parting_the_rigid_molecules_in_rev-vdW-DF2": 162.7, "their_relaxing_in_the_gas_in_rev-vdW-DF2": -11.3, "the_D4_term_of_r²SCAN-D4": 75.0, "the_D4_term_of_PBE0-D4": 122.3}, "in_rev-vdW-DF2": {"mean_bonds_Å": {"measured": {"Na–O": 2.46}, "relaxed_crystal": {"Na–O": 2.471}, "gas": {"Na–O": 2.45}}, "crystal": {"density_g_per_cm3": 1.586, "short_contacts_between_molecules_Å": {"H···H": 2.08, "F···H": 2.42, "O···H": 2.51, "Na···F": 3.54}, "lowest_optical_modes_at_Γ_cm-1": "27 32 32 37 38 44 47 48 49 52 55 62", "space_group": "P-1", "hall_symbol": "-P 1", "cell_Å_and_degrees": [8.341, 8.951, 13.214, 90.173, 106.281, 95.088], "fractional_sites": "Na 0.7101 0.5880 0.2849; F 0.4189 0.0939 0.3401; F 0.6140 0.9585 0.3186; F 0.4133 0.0180 0.1808; F 0.9207 0.1201 0.0690; F 0.9994 0.3574 0.0553; F 0.1337 0.2321 0.1909; O 0.6008 0.3359 0.3019; O 0.8858 0.4386 0.2185; O 0.8433 0.8076 0.2098; O 0.9706 0.7004 0.4157; O 0.5567 0.6337 0.1019; O 0.6563 0.6481 0.4548; O 0.4078 0.6507 0.2620; C 0.7465 0.1892 0.2094; C 0.6283 0.2155 0.2640; C 0.8610 0.3027 0.1898; C 0.5175 0.0712 0.2763; C 0.9775 0.2521 0.1257; C 0.0166 0.8331 0.2680; C 0.8200 0.7605 0.1022; C 0.0272 0.8439 0.3839; C 0.6339 0.7444 0.0483; C 0.9519 0.7008 0.5208; C 0.3785 0.6370 0.0785; C 0.7833 0.7484 0.5239; C 0.3224 0.5652 0.1676; C 0.4875 0.6808 0.4478; C 0.3721 0.5912 0.3548; H 0.7491 0.0748 0.1816; H 0.0747 0.9383 0.2441; H 0.0851 0.7394 0.2524; H 0.8742 0.6524 0.1008; H 0.8830 0.8447 0.0616; H 0.1590 0.8762 0.4303; H 0.9483 0.9311 0.3970; H 0.5807 0.8528 0.0520; H 0.6103 0.7116 0.9640; H 0.9632 0.5849 0.5477; H 0.0546 0.7741 0.5746; H 0.3150 0.5758 0.0030; H 0.3474 0.7549 0.0719; H 0.7748 0.7423 0.6059; H 0.7667 0.8652 0.4982; H 0.1849 0.5654 0.1512; H 0.3539 0.4474 0.1768; H 0.4768 0.8022 0.4354; H 0.4543 0.6511 0.5209; H 0.3950 0.4715 0.3602; H 0.2396 0.6001 0.3527"}, "gas": {"Na(C10H20O5)(hfac)": {"search": "The learned potential OrbMol-v2 relaxed 16 shaken starts, with any groups turned, and no other isomer tried. DFT relaxed the shape that it has in the crystal's start, and the potential's lowest. The first ended lower, by 0.4 kJ/mol.", "ligand_atoms_at_bonding_distance": "Na has 7 O", "dipole_D": 10.15, "symmetry_within_0.3_Å": {"symmetry_number": 1, "is_chiral": true}, "lowest_modes_cm-1": "13 15 21 22 41 54 60 60 73 79 92 100", "structure_Å": "Na -0.867 0.079 -0.725; F 0.658 2.388 3.361; F 1.825 3.467 1.844; F 2.815 2.022 3.166; F 3.965 -2.070 1.423; F 2.314 -3.387 0.820; F 3.541 -2.394 -0.707; O 0.282 1.403 0.757; O 1.015 -1.207 -0.355; O -1.737 -2.091 -1.615; O -0.343 -0.159 -3.147; O -2.117 -1.229 0.987; O -1.593 2.067 -2.052; O -2.880 1.306 0.287; C 2.174 0.037 1.348; C 1.324 1.156 1.416; C 1.944 -1.043 0.472; C 1.676 2.254 2.451; C 2.955 -2.217 0.514; C -0.905 -2.427 -2.730; C -1.607 -3.004 -0.517; C -0.996 -1.294 -3.724; C -2.534 -2.531 0.578; C -0.481 1.059 -3.882; C -3.089 -0.524 1.761; C -1.713 1.837 -3.453; C -2.780 0.953 1.671; C -2.663 2.834 -1.493; C -2.608 2.681 0.009; H 3.040 0.002 2.003; H -1.256 -3.368 -3.200; H 0.141 -2.554 -2.395; H -0.559 -3.021 -0.170; H -1.904 -4.026 -0.830; H -0.494 -1.580 -4.669; H -2.059 -1.072 -3.941; H -3.573 -2.485 0.197; H -2.501 -3.243 1.427; H 0.419 1.651 -3.654; H -0.510 0.866 -4.970; H -3.068 -0.855 2.818; H -4.100 -0.715 1.352; H -1.757 2.795 -4.011; H -2.645 1.274 -3.664; H -3.516 1.522 2.273; H -1.763 1.174 2.043; H -3.633 2.455 -1.871; H -2.563 3.899 -1.777; H -1.609 2.956 0.393; H -3.373 3.333 0.477"}}}, "doubts": ["Some of these results are doubtful; see the notes after them."], "notes_on_the_results": {"doubts": ["Free Na(C10H20O5)(hfac) has 1 mode under 15 cm⁻¹ in size. Unless it's only a group's turning, such a mode swings too far in the harmonic model, and each may overstate the pressure two to four times."]}, "run_times": ["r²SCAN single point on a molecule, to choose its spin, in VASP (50 atoms): 79 s on 16 vCPUs (AMD EPYC).", "rev-vdW-DF2 relaxation of a crystal and its cell in VASP (100 atoms): 4,146 s on 16 vCPUs (AMD EPYC).", "rev-vdW-DF2 force constants of a crystal by finite differences in VASP, 8 runs (200 atoms): 4,161 to 5,950 s each on 16 vCPUs (AMD EPYC, Intel Xeon).", "phonons and free energies from the force constants, in Phonopy (100 atoms): 3 s on 4 vCPUs (Intel Xeon).", "single points on a crystal, up to r²SCAN+rVV10, in VASP (100 atoms): 525 s on 16 vCPUs (Intel Xeon).", "single points on a crystal, up to PBE0, in VASP (100 atoms): 3,946 s on 32 vCPUs (AMD EPYC).", "rev-vdW-DF2 single point on a molecule in its crystal's shape, in VASP (50 atoms): 176 s on 16 vCPUs (AMD EPYC).", "a search of a molecule's shapes, with the learned potential OrbMol-v2 (50 atoms): 61 s on 8 vCPUs (Intel Xeon).", "rev-vdW-DF2 relaxation of a molecule in VASP, 2 runs (50 atoms): 1,460 to 1,959 s each on 16 vCPUs (AMD EPYC, Intel Xeon).", "rev-vdW-DF2 force constants of a molecule by finite differences in VASP, 8 runs (50 atoms): 2,234 to 5,148 s each on 16 vCPUs (AMD EPYC, Intel Xeon).", "single points on a molecule, up to r²SCAN+rVV10, in VASP (50 atoms): 741 s on 16 vCPUs (AMD EPYC).", "single points on a molecule, up to PBE0, in VASP (50 atoms): 855 s on 16 vCPUs (AMD EPYC)."]}